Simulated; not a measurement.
{"formula": "GeSiO4", "space_group": "I-4", "property": "band gap", "method": {"name": "HSE06, without phonons or spin–orbit coupling, but for the values that name the coupling", "program": "dft"}, "notes": ["Coordinates of k are in the reciprocal axes of the conventional cell."], "values": {"band_gap_eV": 6.8, "gap_type": "indirect", "valence_top_at": "zone-boundary point k = (0.5, 0, 0.5)", "conduction_bottom_at": "Γ", "least_direct_gap_eV": 6.88, "least_direct_gap_at": "Γ", "band_gap_with_spin_orbit_eV": 6.79}, "structure": {"cell": {"a": 4.96, "c": 7.441}, "sites": [["Ge", "2a", 0, 0, 0], ["Si", "2c", 0, 0.5, 0.25], ["O", "8g", 0.1294, 0.2606, 0.1294]], "relaxed_in": "r²SCAN", "starting_structure": "a calculated one from the Alexandria database"}, "ground_state": {"method": "r²SCAN", "program": "dft", "energy_above_hull_meV_per_atom": 50, "band_gap_eV": 5.59, "magnetic_order": "none"}, "notes_on_the_results": {"notes": ["The gap with spin–orbit coupling is HSE06's, less the 0.01 eV that the coupling takes from the gap in r²SCAN on this structure."], "on_the_method": {"known_error": "In our tests on 19 crystals other than halides to which it gave over 6 eV, HSE06 missed the measured gap, mostly an edge of absorption, by 0.65 eV on average, and was usually too narrow."}}, "run_times": {"this_property": ["HSE06 single point with band energies (6 atoms, 4×4×4 k-mesh, bands at 1 k-point): 14 s on 16 vCPUs (Intel Xeon).", "r²SCAN+SOC single point with band energies (6 atoms, 5×5×5 k-mesh, with a search for the band edges): 13 s on 16 vCPUs (AMD EPYC).", "Together these used 7.2 vCPU-minutes.", "Of these, the runs added for a study of the band edges with spin–orbit coupling used 3.5 vCPU-minutes."]}}